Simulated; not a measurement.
{"material": "amorphous SiO₂/largely crystalline HfO₂ with an oxide layer of 75% Ca and 25% In", "family": "dipole layers between amorphous silica and largely crystalline hafnia", "design": {"dopant": "In", "codopant": "Ca", "share": 75}, "added_cations_1e14_per_cm2": {"Ca": 5.44, "In": 1.81}, "method": "Learned potentials made this structure. NEP89 quenched the two films, and PET-MAD relaxed them, and then, with every mass set to 25 u, melted the middle of the stack at 5000 K, held it at 3200 K for 4.5 ps, cooled it to 1400 K in 9 ps and then to 100 K, and relaxed it. r²SCAN at 500 eV (PAW, Γ point, dipole correction) then relaxed it for up to 12 steps, towards 0.12 eV/Å. Atoms tagged 0 stayed where the potentials put them, and those tagged 2 moved as one body. The undoped stacks' and crystalline oxides' values were calculated beforehand in the DFT code, with the same PAW files. A threshold shift is the vacuum step of a blank, which is the same stack with a layer of HfO₂, less this stack's.", "check_against_measurements": "This method missed its check: for six elements, differences between mean shifts were 0.32 V off, where 0.25 was allowed and predicting no change gives 0.44. That supports a large change's direction, and not its size. The other quantities are unchecked. No measured shift was compared for Ca. No measured shift was compared for In.", "limits": "There is no silicon channel, gate metal or fixed charge, and the layer was put at the interface by hand. The potentials have no explicit long-range electrostatics. PET-MAD's energies favour large dipoles more than r²SCAN's do, so it probably exaggerates differences between layers. The slab's free faces can set its gap. The melt's height is fixed by an assumed volume for each oxide, which the added thickness mostly repeats.", "note": "This is one small glass. Its step scatters from glass to glass by 0.6 to 1.2 V, depending on the layer, so only the mean of many is a prediction. A state's shares are as the DFT code divides it among the atoms, and another division would give other shares.", "zero_of_the_shifts": "The blank only adds HfO₂ to HfO₂, which should shift nothing, yet its vacuum step lies 0.26 ± 0.05 V from that of the stack with no layer, for an unknown cause. So the zero of these shifts is unsure by about that much, and those from the blank were mostly more negative than the measured ones.", "threshold_shift_of_all_cells_V": {"mean": -0.703, "standard_error": 0.071, "cells": 127, "mean_from_the_stack_with_no_layer": -0.442}, "r2SCAN": {"vacuum_step_hafnia_less_silica_eV": -1.566, "slab_gap_eV": 4.065, "highest_filled_state_shares": {"O": 0.95, "Si": 0.01, "Hf": 0.03, "Ca": 0.01, "In": 0.0}, "lowest_empty_state_shares": {"O": 0.53, "Si": 0.01, "Hf": 0.22, "Ca": 0.04, "In": 0.2}, "threshold_shift_V": -0.357, "largest_force_left_eV_per_angstrom": 0.117, "dopants": {"Ca": {"effective_coordination_number": 4.84, "oxygen_bond_angstrom": 2.358, "share_of_its_oxygens_on_Si": 0.72, "share_of_its_oxygens_on_Hf": 0.52}, "In": {"effective_coordination_number": 5.18, "oxygen_bond_angstrom": 2.159, "share_of_its_oxygens_on_Si": 0.64, "share_of_its_oxygens_on_Hf": 0.45}}, "Si_O_Si_bridges": 39, "oxygens_on_one_Si": 18, "O_O_bonds": 0}, "structure_from_the_learned_potentials": {"cell_angstrom": [10.5, 10.5, 29.0], "elements": "O O O O O Si O Si O O O O Si O Si O Si O Si O O O O Si O Si Si Si O Si O O O Si O Si Si O Si Si O O Si O O Si O Si O O O O O O O Si Si O O O O Si O O O O O O Si O O Si O O O O Hf O Hf Hf Hf Hf O O O O O O O Hf O O O O O O Hf O Hf Hf O O O O O O Hf O O O O Hf O Hf O O O Hf O Hf O O O O Hf O O O O O Hf Hf Hf O O Hf Hf O O Hf O Hf Hf Hf O O Ca O O Ca Ca Ca O Ca O O O Ca O In In", "tags": "11101000101010011001111111101001000111111101001000110011101000000100001011211122222121222121112122121111212211212121222222112212221211111211211211111111111111111", "positions_angstrom": [[3.875, 1.841, 10.186], [2.544, 7.556, 10.012], [4.915, 6.983, 10.564], [7.817, 4.798, 8.226], [2.694, 5.995, 11.981], [1.522, 1.25, 6.475], [5.402, 3.393, 7.969], [4.64, 0.647, 6.606], [9.868, 3.173, 14.047], [2.52, 8.545, 5.655], [3.744, 4.841, 9.929], [1.077, 5.396, 6.956], [5.161, 0.881, 9.796], [9.558, 6.74, 8.187], [8.636, 4.002, 7.07], [9.175, 1.367, 9.52], [5.551, 9.23, 12.076], [3.071, 0.876, 6.361], [10.462, 2.067, 8.829], [4.275, 8.595, 12.803], [6.326, 10.287, 13.086], [7.414, 6.777, 9.714], [7.914, 1.357, 14.108], [3.466, 6.301, 10.618], [5.756, 6.771, 14.172], [3.871, 0.575, 15.99], [1.894, 6.221, 13.411], [1.106, 8.886, 6.372], [8.201, 2.891, 11.641], [4.436, 5.568, 5.974], [0.708, 10.421, 5.912], [1.059, 2.234, 10.124], [4.964, 9.688, 5.973], [10.241, 6.297, 6.768], [1.336, 2.779, 5.87], [8.002, 10.427, 13.255], [2.346, 1.255, 10.536], [5.698, 4.133, 14.132], [9.112, 2.114, 14.972], [8.159, 1.556, 10.785], [8.511, 0.261, 11.749], [9.45, 5.236, 10.406], [2.011, 4.146, 6.502], [2.263, 0.844, 12.056], [1.316, 8.785, 7.999], [4.153, 4.334, 8.454], [1.734, 7.84, 13.674], [5.995, 3.208, 6.445], [0.04, 7.7, 5.99], [4.352, 5.691, 7.595], [6.76, 8.19, 11.782], [5.114, 1.635, 15.71], [7.597, 3.036, 6.339], [9.241, 5.176, 6.1], [2.505, 10.165, 9.773], [6.463, 6.804, 10.989], [6.488, 5.446, 13.604], [9.753, 3.099, 7.811], [6.562, 5.496, 11.942], [5.626, 4.54, 5.58], [3.855, 8.33, 7.894], [4.02, 8.399, 6.264], [4.667, 7.1, 5.528], [5.421, 1.825, 5.841], [1.115, 1.322, 8.02], [6.601, 1.484, 10.218], [2.792, 3.655, 7.855], [5.012, 0.698, 8.191], [2.661, 8.774, 8.916], [3.067, 4.83, 5.46], [3.872, 9.822, 15.036], [8.626, 5.834, 9.156], [8.087, 5.47, 13.987], [5.968, 3.321, 19.152], [2.27, 2.164, 23.539], [3.001, 5.779, 14.55], [4.174, 9.697, 19.47], [0.475, 5.478, 13.433], [7.52, 8.562, 23.112], [2.268, 5.975, 22.016], [0.519, 8.563, 23.114], [0.52, 3.311, 23.114], [7.52, 7.088, 21.724], [9.077, 3.245, 19.113], [0.519, 9.813, 21.529], [0.641, 2.89, 17.742], [0.52, 1.84, 21.724], [5.77, 7.417, 23.538], [0.52, 4.563, 21.531], [5.729, 7.095, 18.214], [9.267, 9.856, 23.485], [0.476, 5.549, 17.735], [0.733, 8.027, 18.479], [9.337, 5.721, 19.867], [9.268, 2.164, 23.538], [2.378, 7.79, 16.224], [4.02, 8.561, 23.115], [7.518, 1.839, 21.724], [3.94, 7.786, 14.847], [5.769, 5.975, 22.016], [2.315, 0.233, 19.787], [2.232, 3.115, 19.676], [3.638, 7.943, 18.802], [4.019, 5.539, 17.709], [2.269, 7.415, 23.54], [7.477, 5.802, 17.905], [5.768, 0.726, 22.013], [9.269, 7.415, 23.539], [5.75, 0.535, 19.84], [9.548, 7.304, 16.209], [4.017, 4.561, 21.533], [0.35, 9.68, 19.499], [7.519, 9.812, 21.528], [2.241, 6.804, 17.889], [4.017, 9.811, 21.53], [7.563, 0.69, 17.828], [2.267, 9.856, 23.488], [2.268, 0.726, 22.014], [0.52, 7.09, 21.725], [9.269, 0.727, 22.013], [5.769, 2.166, 23.538], [5.768, 4.607, 23.49], [0.535, 0.309, 17.891], [5.88, 8.537, 19.637], [7.519, 3.311, 23.114], [4.019, 1.839, 21.725], [2.252, 5.648, 19.798], [4.019, 7.088, 21.728], [7.517, 4.562, 21.531], [2.266, 4.606, 23.491], [7.541, 4.502, 19.437], [9.269, 5.976, 22.015], [7.524, 9.744, 19.323], [5.678, 5.727, 19.886], [9.146, 8.53, 19.662], [2.188, 1.696, 18.112], [3.987, 4.298, 19.357], [9.269, 4.605, 23.487], [5.24, 7.729, 16.411], [9.418, 1.658, 17.715], [5.77, 9.857, 23.487], [0.506, 4.284, 19.326], [9.264, 7.088, 18.178], [4.019, 3.311, 23.115], [4.117, 0.182, 17.638], [8.566, 2.956, 16.291], [2.262, 9.189, 12.005], [9.283, 0.546, 19.821], [3.884, 2.888, 17.818], [9.84, 5.028, 15.497], [0.351, 9.027, 15.39], [5.831, 2.055, 13.529], [7.529, 8.312, 17.779], [4.062, 4.106, 15.757], [8.726, 9.285, 14.068], [2.491, 1.393, 16.089], [5.066, 10.014, 10.714], [7.492, 7.839, 15.358], [9.884, 0.921, 15.754], [5.759, 1.727, 17.862], [9.343, 4.485, 12.366]]}, "structure_after_r2SCAN": {"cell_angstrom": [10.5, 10.5, 29.0], "elements": "O O O O O Si O Si O O O O Si O Si O Si O Si O O O O Si O Si Si Si O Si O O O Si O Si Si O Si Si O O Si O O Si O Si O O O O O O O Si Si O O O O Si O O O O O O Si O O Si O O O O Hf O Hf Hf Hf Hf O O O O O O O Hf O O O O O O Hf O Hf Hf O O O O O O Hf O O O O Hf O Hf O O O Hf O Hf O O O O Hf O O O O O Hf Hf Hf O O Hf Hf O O Hf O Hf Hf Hf O O Ca O O Ca Ca Ca O Ca O O O Ca O In In", "tags": "11101000101010011001111111101001000111111101001000110011101000000100001011211122222121222121112122121111212211212121222222112212221211111211211211111111111111111", "positions_angstrom": [[3.846, 1.881, 10.15], [2.544, 7.562, 10.009], [4.923, 7.036, 10.504], [7.817, 4.798, 8.226], [2.762, 6.019, 11.985], [1.522, 1.25, 6.475], [5.402, 3.393, 7.969], [4.64, 0.647, 6.606], [9.944, 3.235, 13.912], [2.52, 8.545, 5.655], [3.769, 4.851, 9.932], [1.077, 5.396, 6.956], [5.139, 0.93, 9.782], [9.558, 6.74, 8.187], [8.636, 4.002, 7.07], [9.152, 1.4, 9.503], [5.598, 9.299, 12.058], [3.071, 0.876, 6.361], [10.462, 2.067, 8.829], [4.338, 8.63, 12.772], [6.352, 10.344, 13.085], [7.435, 6.805, 9.688], [7.967, 1.438, 14.049], [3.49, 6.32, 10.6], [5.799, 6.845, 14.169], [3.915, 0.772, 15.795], [1.915, 6.316, 13.373], [1.106, 8.886, 6.372], [8.13, 2.954, 11.625], [4.436, 5.568, 5.974], [0.708, 10.421, 5.912], [1.04, 2.271, 10.112], [4.964, 9.688, 5.973], [10.241, 6.297, 6.768], [1.336, 2.779, 5.87], [8.024, 10.507, 13.217], [2.327, 1.286, 10.51], [5.704, 4.218, 14.056], [9.186, 2.207, 14.862], [8.126, 1.628, 10.747], [8.471, 0.331, 11.695], [9.467, 5.233, 10.383], [2.011, 4.146, 6.502], [2.23, 0.886, 12.027], [1.316, 8.785, 7.999], [4.153, 4.334, 8.454], [1.73, 7.931, 13.571], [5.995, 3.208, 6.445], [0.04, 7.7, 5.99], [4.352, 5.691, 7.595], [6.788, 8.257, 11.721], [5.242, 1.715, 15.518], [7.597, 3.036, 6.339], [9.241, 5.176, 6.1], [2.518, 10.186, 9.746], [6.466, 6.869, 10.943], [6.509, 5.529, 13.567], [9.753, 3.099, 7.811], [6.555, 5.577, 11.907], [5.626, 4.54, 5.58], [3.855, 8.33, 7.894], [4.02, 8.399, 6.264], [4.667, 7.1, 5.528], [5.421, 1.825, 5.841], [1.115, 1.322, 8.02], [6.564, 1.562, 10.2], [2.792, 3.655, 7.855], [5.012, 0.698, 8.191], [2.661, 8.774, 8.916], [3.067, 4.83, 5.46], [3.75, 9.999, 14.874], [8.626, 5.834, 9.156], [8.11, 5.534, 13.927], [6.104, 3.514, 18.967], [2.38, 2.378, 23.359], [3.007, 5.924, 14.539], [4.26, 9.904, 19.29], [0.502, 5.568, 13.381], [7.63, 8.775, 22.932], [2.378, 6.189, 21.837], [0.629, 8.776, 22.935], [0.63, 3.525, 22.934], [7.63, 7.302, 21.544], [9.19, 3.454, 18.956], [0.629, 10.027, 21.35], [0.739, 3.085, 17.576], [0.63, 2.054, 21.544], [5.88, 7.63, 23.358], [0.63, 4.777, 21.352], [5.821, 7.308, 18.062], [9.377, 10.069, 23.305], [0.59, 5.727, 17.578], [0.84, 8.201, 18.361], [9.441, 5.933, 19.697], [9.378, 2.378, 23.358], [2.425, 7.996, 16.111], [4.13, 8.775, 22.935], [7.628, 2.053, 21.544], [3.992, 7.939, 14.788], [5.879, 6.189, 21.836], [2.425, 0.456, 19.639], [2.348, 3.322, 19.493], [3.736, 8.133, 18.665], [4.124, 5.731, 17.538], [2.379, 7.629, 23.36], [7.583, 5.998, 17.721], [5.878, 0.94, 21.834], [9.379, 7.628, 23.36], [5.836, 0.746, 19.64], [9.645, 7.446, 16.074], [4.127, 4.775, 21.353], [0.478, 9.88, 19.326], [7.629, 10.026, 21.348], [2.341, 6.981, 17.756], [4.127, 10.025, 21.351], [7.672, 0.869, 17.664], [2.377, 10.07, 23.308], [2.378, 0.94, 21.835], [0.63, 7.303, 21.545], [9.379, 0.94, 21.833], [5.879, 2.379, 23.359], [5.878, 4.821, 23.31], [0.692, 0.502, 17.724], [5.974, 8.753, 19.471], [7.629, 3.525, 22.935], [4.129, 2.053, 21.545], [2.362, 5.847, 19.64], [4.129, 7.302, 21.548], [7.627, 4.776, 21.351], [2.376, 4.82, 23.311], [7.651, 4.704, 19.258], [9.38, 6.189, 21.835], [7.624, 9.937, 19.149], [5.791, 5.929, 19.712], [9.254, 8.757, 19.494], [2.309, 1.903, 17.948], [4.12, 4.505, 19.185], [9.379, 4.818, 23.308], [5.314, 8.048, 16.304], [9.544, 1.83, 17.593], [5.88, 10.071, 23.308], [0.611, 4.474, 19.162], [9.372, 7.292, 18.037], [4.129, 3.524, 22.936], [4.108, 0.386, 17.455], [8.647, 3.084, 16.158], [2.348, 9.244, 11.952], [9.41, 0.76, 19.631], [4.037, 3.073, 17.694], [9.902, 5.131, 15.423], [0.424, 9.157, 15.227], [5.969, 2.213, 13.319], [7.63, 8.494, 17.631], [4.008, 4.14, 15.584], [8.786, 9.366, 13.987], [2.645, 1.781, 15.892], [5.067, 10.08, 10.719], [7.573, 7.924, 15.256], [9.98, 1.038, 15.64], [5.882, 1.914, 17.652], [9.375, 4.527, 12.324]]}, "run_times": ["melt and quench of 2 cells with the learned potential PET-MAD, 64 runs (161 atoms): 2,178 to 7,550 s each on 4 vCPUs (AMD EPYC, Intel Xeon).", "r²SCAN relaxation, 127 runs (161 atoms): 115 to 838 s each on 16 vCPUs (AMD EPYC, Intel Xeon).", "HSE06 single point, 4 runs (161 atoms): 594 to 730 s each on 16 vCPUs (AMD EPYC)."]}